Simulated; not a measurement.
{"formula": "Fe2ScSnO6", "space_group": "P1", "property": "electric field gradients and quadrupole couplings", "method": {"name": "r²SCAN+U (U = 2.5 eV on Fe)", "program": "dft", "known_error": "In our tests on 74 crystals, none a known magnet or with a U, 83 quadrupole couplings lay typically 10% from the measured ones, but small ones can be far off, and in four salts with nearly degenerate d orbitals Fe's Mössbauer splittings were mostly 1.6 to 3 times too large."}, "notes": ["The gradients are for atoms at rest. Vzz is the tensor's principal value of largest size. A coupling is the size of eQVzz/h, for the isotope's tabulated quadrupole moment Q (Stone, IAEA, INDC(NDS)-0833, 2021). A site's number counts its element's sites in the structure's order.", "Spin–orbit coupling is left out, which can move the gradients at and beside Sn. In our tests it moved some heavy elements' by next to nothing, and Bi's in Bi₂Se₃ by over half.", "The gradients are those of the magnetic state, whose order, uneven filling of the orbitals or slight distortion can give a site a gradient or an asymmetry that the structure's symmetry forbids. Where it makes a site's atoms differ, the largest is given. An NQR line leaves out the hyperfine field of that order, which would split it.", "The remaining notes are on the crystal's structure and ground state.", "In our tests on oxides, the gap in r²SCAN with a U missed measured ones by 0.5 eV on average, and was about as often too wide as too narrow.", "r²SCAN+U can choose the wrong magnetic order, or give one to a crystal that really has none."], "caution": "Some of these results are doubtful; see the notes after them.", "values": {"sites": {"Fe1": {"Vzz_1e21_V_per_m2": 17.0, "asymmetry": 0.11}, "Fe2": {"Vzz_1e21_V_per_m2": 2.78, "asymmetry": 0.38}, "Sc": {"Vzz_1e21_V_per_m2": -1.21, "asymmetry": 0.46, "Vzz_axis": "towards a neighbouring O", "isotope": "45Sc", "quadrupole_coupling_size_MHz": 6.44, "highest_NQR_line_MHz": 1.35}, "Sn": {"Vzz_1e21_V_per_m2": 3.75, "asymmetry": 0.31}, "O1": {"Vzz_1e21_V_per_m2": -5.38, "asymmetry": 0.82, "isotope": "17O", "quadrupole_coupling_size_MHz": 3.33, "highest_NQR_line_MHz": 0.906}, "O2": {"Vzz_1e21_V_per_m2": -3.94, "asymmetry": 0.25, "isotope": "17O", "quadrupole_coupling_size_MHz": 2.44, "highest_NQR_line_MHz": 0.724}, "O3": {"Vzz_1e21_V_per_m2": -5.25, "asymmetry": 0.88, "isotope": "17O", "quadrupole_coupling_size_MHz": 3.25, "highest_NQR_line_MHz": 0.878}, "O4": {"Vzz_1e21_V_per_m2": -3.92, "asymmetry": 0.17, "isotope": "17O", "quadrupole_coupling_size_MHz": 2.42, "highest_NQR_line_MHz": 0.723}, "O5": {"Vzz_1e21_V_per_m2": -5.44, "asymmetry": 0.87, "isotope": "17O", "quadrupole_coupling_size_MHz": 3.37, "highest_NQR_line_MHz": 0.91}, "O6": {"Vzz_1e21_V_per_m2": -4.14, "asymmetry": 0.36, "isotope": "17O", "quadrupole_coupling_size_MHz": 2.56, "highest_NQR_line_MHz": 0.75}}}, "structure": {"cell": {"a": 5.236, "b": 5.253, "c": 5.597, "alpha": 117.18, "beta": 90.78, "gamma": 119.86}, "sites": [["Fe", "1a", 0, 0, 0], ["Fe", "1a", 0.4889, 0.9829, 0.4843], ["Sc", "1a", 0.2787, 0.5619, 0.8598], ["Sn", "1a", 0.7847, 0.5761, 0.3728], ["O", "1a", 0.0842, 0.4936, 0.1807], ["O", "1a", 0.1957, 0.0732, 0.6611], ["O", "1a", 0.3928, 0.0835, 0.1739], ["O", "1a", 0.5892, 0.7855, 0.6717], ["O", "1a", 0.675, 0.7722, 0.1816], ["O", "1a", 0.8696, 0.4536, 0.6613]], "relaxed_in": "r²SCAN+U (U = 2.5 eV on Fe)", "starting_structure": "a calculated one from the Alexandria database"}, "ground_state": {"method": "r²SCAN+U", "program": "dft", "energy_above_hull_meV_per_atom": 30, "magnetic_order": "ferrimagnetic"}, "notes_on_the_results": {"notes": ["Where the asymmetry is near 1, Vzz's sign and axis say little.", "The remaining notes are on the crystal's structure and ground state.", "The lowest calculated mixture of competing phases rests on the fitted energy of Fe, with which that metal's compounds are usually off by 0.1 eV for each of its atoms, and seldom by over 0.3. Alloys and other metal-rich compounds of Fe are left out in r²SCAN+U, and one of them might lower the mixture.", "The electrons with a U may settle in several states, and this is the lowest that a search found in this cell."]}, "run_times": {"this_property": ["r²SCAN+U single point with electric field gradients (10 atoms, 7×7×7 k-mesh, spin-polarised): 51 s on 16 vCPUs (AMD EPYC)."]}}